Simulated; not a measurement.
{"formula": "La2BiN", "space_group": "P4/nmm", "property": "vacancy", "of": {"defect": "La vacancy", "site": ["La", "2a", 0.75, 0.25, 0], "charge": 0}, "method": {"name": "r²SCAN+rVV10 supercell, relaxed in a fixed cell", "program": "dft", "known_error": "In 25 pure metals the vacancy's energy was 0.3 eV from the measured one on average and up to 1.1 eV off; no alloy or metallic compound was checked, and of magnetic compounds only two oxides, whose O vacancies were 0.3 and 0.9 eV too high."}, "notes": ["It is in a supercell of 48 atoms that repeats every 10.8 Å.", "Its cell was run without spin, so no moment was looked for. The defect shifts the Fermi level of so small a cell, so the energy can lie 0.5 eV above a lone defect's.", "In the compound the chemical potential of La is at most its element's, and wherever it is lower, the vacancy costs less by as much.", "An element's sites are numbered in the order in which the structure lists them.", "The values leave out spin–orbit coupling."], "caution": "The crystal's structure or ground state is in some doubt; see the notes after the results.", "structure": {"origin_choice": 2, "cell": {"a": 4.81, "c": 9.498}, "sites": [["La", "2a", 0.75, 0.25, 0], ["La", "2c", 0.25, 0.25, 0.3269], ["Bi", "2c", 0.25, 0.25, 0.6995], ["N", "2c", 0.25, 0.25, 0.0884]], "relaxed_in": "r²SCAN+rVV10", "starting_structure": "a calculated one from the Materials Project"}, "values": {"formation_energy_with_its_atom_put_in_its_element_eV": 4.25, "the_same_with_no_atom_moved_eV": 6.8, "element_as": "double hcp La (space group P6_3/mmc)", "change_of_net_moment_muB": null}, "ground_state": {"method": "r²SCAN+rVV10", "program": "dft", "energy_above_hull_meV_per_atom": 0, "magnetic_order": "none"}, "notes_on_the_results": {"notes": ["Of the sites that DFT relaxed, the cheapest is La1. The energy with no atom moved is rough, since it adds the gain by relaxing as found on the relaxation's coarser k-points.", "Relaxing moves the nearest atoms: 4 N by 0.23 Å outwards on average.", "The final run's finer k-points raised the vacancy's energy by 0.09 eV, which is included. A learned potential (PET-OMat) gave DFT its first guess, and found no other low minimum by pushing the atoms around this vacancy. From the undistorted crystal, DFT reached the same energy. A further site was relaxed only with that potential, which puts La2 higher, though it can misrank them.", "The remaining notes are on the crystal's structure and ground state.", "The ground state's bands, in r²SCAN+rVV10, touch or overlap only slightly, and that functional can close a real gap.", "Spin–orbit coupling takes the ground state's density of states at the Fermi level from 0.06 to 0.10 per eV per atom."]}, "run_times": {"this_property": ["The learned potential PET-OMat, relaxations of a supercell with a vacancy (47 atoms, 2 defect positions): 48 s on 16 vCPUs (AMD EPYC).", "r²SCAN+rVV10 relaxation in a fixed cell, 3 runs (18 k-points): from 60 s (47 atoms, 5 steps) to 70 s (48 atoms, 6 steps) on 16 vCPUs (AMD EPYC), summing to 3.3 min.", "r²SCAN+rVV10 single point, 3 runs: from 16 s (8 atoms, 810 k-points) to 3.0 min (47 atoms, 135 k-points) on 16 vCPUs (AMD EPYC), summing to 3.9 min.", "r²SCAN+rVV10 single point (8 atoms, 108 k-points): 10 s on 4 vCPUs (AMD EPYC).", "Together these used 2.2 vCPU-hours.", "Its runs, timed or not, include those on the perfect crystal, but not any shared ones behind its element's energy."]}}